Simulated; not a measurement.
{"formula": "YCr(BO3)2", "space_group": "R-3", "property": "band gap and magnetic moments under pressure", "method": {"name": "r²SCAN+U (U = 1 eV on Cr), from cells of slightly less and more volume with the shape and atoms relaxed, at 0 K", "program": "dft", "known_error": "In our tests of r²SCAN on nine mostly stiff crystals without moments, the gap's dE/d ln V was on average 1.0 eV from the measured one and its dE/dP 7 meV per GPa, though a soft crystal's error per GPa can be many times that, and those tests say nothing of a magnet's slopes."}, "notes": ["The remaining notes are on the crystal's structure and ground state.", "In our tests on oxides, the gap in r²SCAN with a U missed measured ones by 0.5 eV on average, and was about as often too wide as too narrow.", "r²SCAN+U can choose the wrong magnetic order, or give one to a crystal that really has none."], "caution": "The crystal's structure or ground state is in some doubt; see the notes after the results.", "structure": {"cell": {"a": 4.768, "c": 15.529}, "sites": [["Y", "3a", 0, 0, 0], ["Cr", "3b", 0, 0, 0.5], ["B", "6c", 0, 0, 0.2396], ["O", "18f", 0.03, 0.3022, 0.2428]], "relaxed_in": "r²SCAN+U (U = 1 eV on Cr)", "starting_structure": "a calculated one from the Materials Project"}, "values": {"gap_slope_with_pressure_meV_per_GPa": 9.5, "gap_slope_with_log_volume_eV": -1.62, "least_direct_gap_slope_with_log_volume_eV": -1.82, "log_moment_slope_with_log_volume": 0.13, "hydrostatic_bulk_modulus_GPa": 170}, "ground_state": {"method": "r²SCAN+U", "program": "dft", "energy_above_hull_meV_per_atom": 14, "band_gap_eV": 3.35, "magnetic_order": "ferromagnetic", "kind_of_order_is_decided_in_this_method": false}, "notes_on_the_results": {"notes": ["With 2% less and more volume (steps of 0.02 in ln V), and the shape and atoms relaxed, in the same magnetic order, the pressure changes by +3.55 and −3.26 GPa, which is a bulk modulus of 170 GPa. Each 1% of volume changes a by 0.21% and c by 0.57%.", "The r²SCAN+U gap changes by +30 meV when squeezed and by −35 meV when stretched, so dE/d ln V is −1.62 eV and dE/dP is 9.5 meV per GPa.", "The least direct gap changes by +34 meV when squeezed and by −39 meV when stretched, so its dE/d ln V is −1.82 eV and its dE/dP is 10.7 meV per GPa.", "The integral of the spin density's size, which is 0.32 μB per atom, changes by −0.25% when squeezed and by +0.27% when stretched, so d ln m/d ln V is 0.13. The net moment doesn't change.", "The remaining notes are on the crystal's structure and ground state.", "The magnetic order is undecided, since the lowest states are too close to rank with confidence.", "The gap depends on the order: in r²SCAN+U and on the same k-points, another state, with opposed spins and no net moment, has a gap that is 0.28 eV wider."]}, "run_times": {"this_property": ["r²SCAN+U relaxation in a fixed cell, 5 runs (10 atoms, 432 k-points, spin-polarised): from 8 s (1 step) to 16 s (4 steps) on 16 vCPUs, summing to 59 s.", "r²SCAN+U single point with band energies, 3 runs (10 atoms, 432 k-points, bands at 51 k-points, spin-polarised): 8 to 10 s each on 16 vCPUs (AMD EPYC), summing to 27 s.", "Together these used 23 vCPU-minutes."]}}